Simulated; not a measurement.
{"formula": "HgCr2S4", "space_group": "Fd-3m", "property": "the optical frequencies, with the atoms that move in each", "method": {"name": "lattice dynamics at Γ, starting from the crystal as relaxed in PBE", "program": "our DFT code", "run_in": "PBE", "as_run": ["Our DFT code calculated the vibrations at Γ by perturbation theory in PBE, for the relaxed crystal, in its magnetic order."], "in_general": "The harmonic frequencies at the zone centre of the primitive cell are calculated in the ground state's own method and magnetic order, for a metal or an insulator. They leave out the longitudinal shift, anharmonicity and the rest of the zone, so they can't show that a crystal is stable. Against 15 or more crystals' measurements, r²SCAN's and HSE06's highest frequency was typically 2 or 3% off, more if soft. Our DFT code gives the force constants, or VASP the forces on displaced atoms, from which our own scripts take them. The scripts impose the crystal's symmetry and the acoustic sum rule, and find the modes.", "caveats": ["The ground state's runs didn't search the filling of the open d or f shell, so a state of lower energy, perhaps with a gap, may have been missed."]}, "notes": ["Our DFT code calculated the vibrations at Γ by perturbation theory in PBE, for the relaxed crystal, in its magnetic order."], "structure": {"origin_choice": 2, "cell": {"a": 10.33}, "sites": [["Hg", "8a", 0.125, 0.125, 0.125], ["Cr", "16d", 0.5, 0.5, 0.5], ["S", "32e", 0.2669, 0.2669, 0.2669]], "relaxed_in": "PBE", "starting_structure": "a calculated one from the Materials Project"}, "values": {"lowest_optical_vibration_at_Γ_in_cm⁻¹": 62, "highest_vibration_at_Γ_without_the_longitudinal_shift_in_cm⁻¹": 360}, "notes_on_the_results": {"notes": ["Optical vibrations at Γ in cm⁻¹, each with the element that has the largest share of its kinetic energy: 62 (×3, 97% Hg), 71 (×3, 47% Hg), 126 (×3, 56% Cr), 198 (×2, 78% Cr), 222 (×3, 62% Cr), 224 (×3, 100% S), 242 (×2, 100% S), 255 (×3, 99% S), 279 (×2, 78% S), 280 (×3, 56% S), 292 (85% Cr), 304 (×3, 51% Cr), 314 (×3, 98% S), 337 (×3, 63% S), 352 (85% S), 360 (100% S).", "Each element's frequency in cm⁻¹, if one of its atoms moved in every primitive cell, all in step, with the other atoms held, as a root mean square over sites and directions: Hg 77, Cr 238 and S 265. The root mean square of all the frequencies at Γ, with the three acoustic ones as zero, is 239 cm⁻¹."]}, "run_times": {"this_calculation": ["Our DFT code, PBE DFPT Γ-point phonons with their ground state (14 atoms, 7×7×7 k-mesh, spin-polarised): 2.6 min on 16 vCPUs (AMD EPYC)."]}}